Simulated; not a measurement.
{"formula": "NiS2", "space_group": "Pa-3", "property": "relaxed structure and ground state", "method": {"name": "r²SCAN", "program": "dft", "in_general": "The crystal is relaxed with density functional theory in a plane-wave PAW code, using r²SCAN, a meta-GGA functional, with spin. DFT starts from a learned potential's guess (PET-MAD or PET-OMat) where that lies near the starting structure, and from the starting structure too where the guess goes far. A few collinear magnetic orders are tried wherever a moment survives, and the relaxation keeps the starting symmetry unless such an order lowers it. All this is at 0 K, for perfectly ordered crystals, without zero-point energy, spin–orbit coupling, a Hubbard U or long-range dispersion forces."}, "structure": {"cell": {"a": 5.695}, "sites": [["Ni", "4a", 0, 0, 0], ["S", "8c", 0.3953, 0.3953, 0.3953]], "relaxed_in": "r²SCAN", "starting_structure": "a measured one from the Crystallography Open Database", "before_relaxation": {"space_group": "Pa-3", "cell": {"a": 5.686}, "sites": [["Ni", "4a", 0, 0, 0], ["S", "8c", 0.3948, 0.3948, 0.3948]]}}, "values": {"volume_Å3_per_atom": 15.39, "density_g_per_cm3": 4.42, "formation_energy_eV_per_atom": -0.429, "cohesive_energy_eV_per_atom": 3.95, "band_gap_eV": 0.55, "least_direct_gap_eV": 0.82, "magnetic_order": "antiferromagnetic", "net_spin_moment_μB_per_formula_unit": 0.0, "largest_atomic_spin_moment_μB": 1.31}, "measured": ["Measured at 295 K: a = 5.686 Å (Zeitschrift für Kristallographie 186, 213, 1989; COD 9008392). The relaxed volume is 0.5% larger. In the measured cell, the relaxed fractional coordinates put every atom within 0.01 Å of its measured place."], "notes_on_the_results": {"notes": ["Relaxed NiS₂: space group Pa-3, 12 atoms in the primitive cell, 15.39 Å³ per atom, 4.42 g/cm³", "Neighbours: Ni has 6 S at 2.40 Å [NiS₆ octahedron, angles 86 to 94°]. S has 1 S at 2.07 Å and 3 Ni at 2.40 Å.", "Formation energy: −0.429 eV per atom, from ferromagnetic fcc Ni (space group Fm-3m) and orthorhombic S₈ (space group Fddd).", "Cohesive energy: 3.95 eV per atom, from free atoms. The elements' own are Ni 4.65, S 2.95. The calculated values leave out spin–orbit coupling, which lowers the cohesive energy of this crystal by 0.05 eV per atom, to 3.90. That estimate has only the changes in the elements' own cohesive energies.", "Magnetism: antiferromagnetic, with no net moment. Spins are opposed in half of the Ni–Ni pairs at 4.03 Å and in all at 5.69 Å. The moments within atomic spheres, whose radii are about 0.4 of each atom's shortest bond and so grow with it, are Ni ±1.30; S ±0.15 and ±0.05 μB.", "This is the lowest state found from eight collinear starts. On the structure relaxed from parallel spins, rougher runs with fewer k-points give the states these energies in meV per Ni, by the share of Ni–Ni pairs that are opposed: this order (half at 4.03 Å and all at 5.70 Å), −88; 2/3 at 4.03 Å and 1/3 at 5.70 Å, −87; half at 4.03 Å and 2/3 at 5.70 Å, −81; 2/3 at 4.03 Å and none at 5.70 Å, −75; parallel, 0. With each relaxed and with the full k-points, this state lies 90 meV per Ni below parallel spins. The list leaves out further states, from −54 up. In the list, the states at −75 and 0 are metals.", "Band gap (r²SCAN): 0.55 eV, indirect. The least direct gap is 0.82 eV. That is in the zone of the magnetic cell, which is twice as large as the crystal's primitive cell and folds its bands."]}, "run_times": {"this_calculation": ["r²SCAN single point, 5 runs (12 atoms): from 15 s (250 k-points, light settings) to 1.7 min (432 k-points, spin-polarised) on 4 vCPUs (Intel Xeon), summing to 3.8 min.", "r²SCAN single point, 10 runs (spin-polarised): from 12 s (24 atoms, 5×5×5 k-mesh, light settings) to 87 s (24 atoms, 128 k-points, light settings) on 16 vCPUs (Intel Xeon), summing to 7.2 min.", "r²SCAN relaxation, 3 runs (spin-polarised): from 39 s (24 atoms, 4×4×4 k-mesh, 5 steps) to 96 s (12 atoms, 250 k-points, 7 steps) on 16 vCPUs (Intel Xeon), summing to 3.7 min.", "r²SCAN single point with band energies, 2 runs (24 atoms, 6×6×6 k-mesh, spin-polarised): 71 s (bands at 55 k-points) and 2.5 min (bands at 70 k-points) on 16 vCPUs (Intel Xeon).", "Together these used 4.1 vCPU-hours."]}}